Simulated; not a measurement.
{"formula": "K3BAs2", "space_group": "C2/c", "property": "surface energy and band edges", "of": {"face": "(1 1 0)", "termination": "KAs, with K at 0.68 Å beneath it as cut"}, "method": {"name": "r²SCAN+rVV10 on a slab, with HSE06 for the band edges that are marked so", "program": "dft", "known_error": "In our tests on ten faces, ionisation energies were on average 0.4 eV off in HSE06 and 0.8 in r²SCAN, and up to 1.1 and 1.7 too low (MgO), and seven faces' affinities 0.3 and 0.4 eV off on average, and up to 0.9 and 1.2; the surface energy is untested."}, "notes": ["The band edges are the crystal's own, and leave out the face's states in the gap.", "The slab is bare and stoichiometric. A learned potential (PET-OMat) chose its cut and starting positions, from which r²SCAN+rVV10 relaxed it, with its middle held. A reconstruction may have been missed.", "The remaining notes are on the crystal's structure and ground state.", "The gap in r²SCAN+rVV10 is typically 20 to 30% too narrow, by our tests."], "structure": {"cell": {"a": 9.483, "b": 8.987, "c": 9.194, "beta": 111.88}, "sites": [["K", "4e", 0, 0.1475, 0.25], ["K", "8f", 0.2025, 0.4467, 0.982], ["B", "4e", 0, 0.7838, 0.25], ["As", "8f", 0.1324, 0.2214, 0.6424]], "relaxed_in": "r²SCAN+rVV10", "starting_structure": "a calculated one from the Materials Project", "slab": {"atoms": 36, "thickness_A": 18.9, "surface_cell": {"a": 6.53, "b": 9.19, "gamma": 105.7}}}, "values": {"surface_energy_J_per_m2": 0.33, "ionisation_energy_eV": 3.17, "electron_affinity_eV": 1.36, "ionisation_energy_hse06_eV": 3.33, "electron_affinity_hse06_eV": 1.22, "gap_at_face_eV": 1.69, "filled_surface_states_above_valence_top_eV": 0.12, "tensile_surface_stress_averaged_over_directions_N_per_m": 0.1, "outer_atoms_move_out_from_slab_middle_A": {"K": 0.07, "As": -0.21}}, "ground_state": {"method": "r²SCAN+rVV10", "program": "dft", "energy_above_hull_meV_per_atom": 0, "magnetic_order": "none"}, "notes_on_the_results": {"notes": ["The cut breaks 13.8 K–As (3.46 to 3.58 Å) and 3.5 K–B (3.08 Å) bonds per nm², besides 5.2 K–K (3.63 to 4.09 Å) contacts, for the two new faces together.", "Another cut of this face gives 0.42 J/m²."]}, "run_times": {"this_property": ["The learned potential PET-OMat, first guess at the structure, which DFT may not use (12 atoms): 8 s on 4 vCPUs (AMD EPYC).", "The learned potential PET-OMat, screening and relaxations of candidate slabs, 3 runs (at most 128 atoms): from 38 s (1 face) to 7.4 min (16 faces) on 16 vCPUs (AMD EPYC), summing to 8.9 min.", "r²SCAN+rVV10 relaxation in a fixed cell, 8 runs (cell with vacuum): from 13 s (24 atoms, 6 k-points, 4 steps) to 29 s (36 atoms, 6 k-points, 5 steps) on 16 vCPUs (AMD EPYC), summing to 2.9 min.", "r²SCAN+rVV10 single point, 8 runs (cell with vacuum): from 9 s (24 atoms, 16 k-points) to 31 s (36 atoms, 16 k-points) on 16 vCPUs (AMD EPYC), summing to 2.4 min.", "r²SCAN+rVV10 single point, 7 runs: from 12 s (12 atoms, 48 k-points) to 56 s (24 atoms, 4 k-points, cell with vacuum) on 4 vCPUs, summing to 4.1 min.", "r²SCAN+rVV10 single point with band energies, 4 runs (36 atoms, cell with vacuum): from 44 s (16 k-points, bands at 20 k-points) to 55 s (12 k-points, bands at 17 k-points) on 16 vCPUs (AMD EPYC), summing to 3.2 min.", "r²SCAN+rVV10 single point with band energies, 2 runs (12 atoms, bands at 1 k-point): 28 s (30 k-points) and 30 s (45 k-points) on 4 vCPUs (Intel Xeon).", "HSE06 single point with band energies (12 atoms, 45 k-points, bands at 3 k-points): 23 s on 16 vCPUs (AMD EPYC).", "HSE06 single point, 4 runs (24 atoms, 4 k-points, cell with vacuum): 25 to 33 s each on 16 vCPUs (AMD EPYC), summing to 2.0 min.", "Together these used 5.6 vCPU-hours.", "These runs were for 4 cuts of its faces together."]}}